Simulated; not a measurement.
{"material": "amorphous SiO₂/largely crystalline HfO₂ with an oxide layer of 75% Ta and 25% Mo", "family": "dipole layers between amorphous silica and largely crystalline hafnia", "design": {"dopant": "Mo", "codopant": "Ta", "share": 75}, "added_cations_1e14_per_cm2": {"Mo": 1.81, "Ta": 5.44}, "method": "Learned potentials made this structure. NEP89 quenched the two films, and PET-MAD relaxed them, and then, with every mass set to 25 u, melted the middle of the stack at 5000 K, held it at 3200 K for 4.5 ps, cooled it to 1400 K in 9 ps and then to 100 K, and relaxed it. r²SCAN in our DFT code at 500 eV (PAW, Γ point, dipole correction) then relaxed it for up to 12 steps, towards 0.12 eV/Å. Atoms tagged 0 stayed where the potentials put them, and those tagged 2 moved as one body. The undoped stacks' and crystalline oxides' values were calculated beforehand in our DFT code, with the same PAW files. A threshold shift is the vacuum step of a blank, which is the same stack with a layer of HfO₂, less this stack's.", "check_against_measurements": {"summary": "This method missed its check against measured shifts twice. At first, against the stack with no layer, only three of La, Al, Y, Mg and Sc had the right sign, where four were asked. The blank was brought in after that, and Ti, Ta, Sr and three lanthanides were tried, the last with Y standing in for them in the melt. Differences between layers were then 0.32 V off (root mean square), where 0.25 was allowed and predicting no change gives 0.44. Against the blank, ten of the 11 shifts were too negative, and two of the three measured as positive weren't reproduced. The most negative shift was about twice the largest reported for it, and for the four new elements with negative measured shifts, differences were no better than predicting none. So the check supports a large change's direction, and not its size. Most measured doses are unknown, and two values are inferred from abstracts. The other elements, and the gap, thickness and energy, are unchecked.", "properties": {"threshold shift": {"bar": "missed, with differences between layers 0.32 V off, where 0.25 was allowed and predicting no change gives 0.44, and two of three measured positive shifts not reproduced", "least_change_taken_as_resolved": "0.75 V"}}}, "limits": "There is no silicon channel, gate metal or fixed charge, and the layer was put at the interface by hand. The potentials have no explicit long-range electrostatics. PET-MAD's energies favour large dipoles more than r²SCAN's do, so it probably exaggerates differences between layers. The slab's free faces can set its gap. The melt's height is fixed by an assumed volume for each oxide, which the added thickness mostly repeats.", "zero_of_the_shifts": "The blank only adds HfO₂ to HfO₂, which should shift nothing, yet its vacuum step lies 0.26 ± 0.05 V from that of the stack with no layer, for an unknown cause. So the zero of these shifts is unsure by about that much, and those from the blank were mostly more negative than the measured ones.", "cells": 123, "threshold_shift_V": {"mean": -0.332, "standard_error": 0.071}, "added_thickness_angstrom": {"mean": 3.626, "standard_error": 0.028}, "slab_gap_r2SCAN_plus_HSE06_opening_eV": {"mean": 3.434, "standard_error": 0.062}, "energy_per_cation_from_crystalline_oxide_eV": {"mean": 0.111, "standard_error": 0.034}, "single_cells_shifts_V": [-0.68, -2.16, -1.14, -2.24, -0.13, 0.64, -0.22, -0.82, -0.88, -0.54, -0.3, -0.79, 0.46, -1.69, -0.97, 0.82, 0.07, 0.5, -0.77, -0.4, -0.48, 2.37, -1.27, 1.09, -0.11, -0.97, -0.4, -2.52, -0.66, -0.48, 0.08, 0.48, 0.59, -1.76, -0.83, -0.69, 0.24, -0.93, -0.25, -0.36, 0.13, -0.39, -0.39, 0.88, 0.99, 0.07, 0.01, -0.75, -1.08, -0.43, -0.81, -2.11, 0.19, 0.03, -1.27, -0.23, -0.06, -0.83, 1.05, 0.35, -0.4, -0.39, -0.04, 0.7, -0.07, -0.66, 0.34, 0.03, -0.26, -0.02, 0.16, -0.37, -0.88, -0.37, -0.57, -0.54, -2.35, -1.11, -0.29, -0.65, -0.84, -0.87, -0.89, -0.88, 0.38, 0.2, -0.16, -1.53, 1.08, 0.27, -0.12, 0.02, -0.52, -0.71, 1.24, -1.08, -1.9, -0.19, -1.03, 1.14, -0.57, 0.25, -0.9, -0.05, -1.19, 0.01, -0.9, -0.17, -0.39, 0.75, 0.42, 0.02, 0.04, 0.06, -0.31, 0.06, 0.39, 0.13, -0.25, -0.96, -0.82, 0.7, -0.38], "report": "Means over 123 cells, each ± its standard error. Of its oxygens, 16% also bind Si and 38% Hf. Its depths have a standard deviation of 1.6 Å.\nTa: effective coordination number 5.0, with Ta–O bonds of 1.93 Å. Of its oxygens, 21% also bind Si and 56% Hf. Its depths have a standard deviation of 1.9 Å.\nAgainst the stack with no layer, Si–O–Si bridges change by +0.1 ± 0.2 a cell, and oxygens on just one Si by −0.1 ± 0.4. Against the blank, whose HfO₂ itself opens about two bridges, they change by +2.2 ± 0.2 and −4.3 ± 0.4.\nThickness added to the stack with no layer: +3.63 ± 0.03 Å. The melt was held 3.44 Å taller, by an assumed 47.4 Å³ for each added cation with its oxygen, so this thickness mostly repeats an input.\nGap of the whole slab: 3.43 ± 0.06 eV, against 5.09 in the blank. It is r²SCAN's mean of 2.42 eV, plus the 1.01 eV that HSE06 adds in 4 of the cells.\nIn r²SCAN the highest filled state lies 95% on O, with 43% in the two unmelted outer layers. In r²SCAN the lowest empty state lies 55% on Mo, 38% on O, with 0% in the two unmelted outer layers. A state's shares are as our DFT code divides it among the atoms, and another division would give other shares.\nEnergy to take in a cation from MoO₃ (space group 52, relaxed in r²SCAN in VASP) and Ta₂O₅ (space group 15, relaxed in r²SCAN in VASP): +0.11 ± 0.03 eV. It includes what the fast quench leaves in the glass.\nr²SCAN's root mean square force on the melted atoms was 0.19 eV/Å before it relaxed them. The largest force left in a cell has a median of 0.10 eV/Å, and is at most 1.33.", "run_times": ["melt and quench of 2 cells with the learned potential PET-MAD, 64 runs (173 atoms): 2,261 to 5,002 s each on 4 vCPUs (AMD EPYC, Intel Xeon).", "r²SCAN relaxation in our DFT code, 128 runs (173 atoms): 143 to 1,154 s each on 16 vCPUs (AMD EPYC, Intel Xeon).", "HSE06 single point in our DFT code, 4 runs (173 atoms): 465 to 1,065 s each on 16 vCPUs (AMD EPYC, Intel Xeon)."]}